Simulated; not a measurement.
{"formula": "FePd5Te", "space_group": "P4/mmm", "property": "altermagnetism and spin splitting", "method": {"name": "r²SCAN", "program": "dft", "known_error": "Its classing of a given order agreed with a second analysis for all 137 antiferromagnets in our tests, so it is as sure as the calculated order and structure."}, "notes": ["The values leave out spin–orbit coupling.", "The remaining notes are on the crystal's structure and ground state.", "r²SCAN can give a metal moments that are too large, or that the real one lacks, and can choose the wrong order."], "structure": {"cell": {"a": 3.969, "c": 7.396}, "sites": [["Fe", "1a", 0, 0, 0], ["Pd", "1c", 0.5, 0.5, 0], ["Pd", "4i", 0, 0.5, 0.2526], ["Te", "1d", 0.5, 0.5, 0.5]], "relaxed_in": "r²SCAN", "starting_structure": "a calculated one from the Alexandria database"}, "values": {"is_altermagnet": false, "largest_spin_moment_within_a_sphere_μB": 3.63}, "ground_state": {"method": "r²SCAN", "program": "dft", "energy_above_hull_meV_per_atom": 27, "magnetic_order": "antiferromagnetic"}, "notes_on_the_results": {"notes": ["In the calculated order, spins are parallel out to 5.61 Å, and opposed in all of the Fe–Fe pairs at 7.40 Å and in none at 7.94 Å. The real crystal's pattern can be another.", "It isn't an altermagnet, since a translation takes one spin's atoms to the other's, which makes the two spins' bands the same at every k-point. None of the orders that were searched is one."]}}